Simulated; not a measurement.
{"formula": "NiSe2", "space_group": "Pa-3", "property": "relaxed structure and ground state", "method": {"name": "r²SCANh", "program": "dft", "in_general": "The crystal is relaxed with density functional theory in a plane-wave PAW code, using r²SCANh, a hybrid of r²SCAN with a tenth of exact exchange, with spin. DFT starts from a learned potential's guess (PET-MAD or PET-OMat) where that lies near the starting structure, and from the starting structure too where the guess goes far. A few collinear magnetic orders are tried wherever a moment survives, and the relaxation keeps the starting symmetry unless such an order lowers it. All this is at 0 K, for perfectly ordered crystals, without zero-point energy, spin–orbit coupling, a Hubbard U or long-range dispersion forces. Here r²SCAN relaxes each crystal first and searches its magnetic orders. r²SCANh then relaxes it again on a coarser k-mesh, and its energy is corrected to the usual mesh by the change that r²SCAN shows between the two. That leaves an error of about 2 meV per atom in an insulator, and up to 20 in a metal. Where both functionals give a crystal no moments and a gap of over 0.15 eV, and r²SCAN shows that the coarser mesh displaces its structure, that is corrected in the same way.", "caveats": ["Elemental Ni's magnetic order and energy are in doubt, since its d orbitals have several states. In our tests in HSE06, a ferromagnet of lower symmetry lay 0.05 eV per atom below the cubic one that was compared."]}, "notes": ["Elemental Ni's magnetic order and energy are in doubt, since its d orbitals have several states. In our tests in HSE06, a ferromagnet of lower symmetry lay 0.05 eV per atom below the cubic one that was compared."], "caution": "Some of these results are doubtful; see the notes after them.", "values": {"volume_Å3_per_atom": 18.67, "density_g_per_cm3": 6.42, "formation_energy_eV_per_atom": -0.477, "band_gap_eV": 1.55, "least_direct_gap_eV": 1.73, "magnetic_order": "antiferromagnetic", "net_spin_moment_μB_per_formula_unit": 0.0, "largest_atomic_spin_moment_μB": 1.42}, "structure": {"cell": {"a": 6.073}, "sites": [["Ni", "4a", 0, 0, 0], ["Se", "8c", 0.3879, 0.3879, 0.3879]], "relaxed_in": "r²SCANh", "starting_structure": "a measured one from the Crystallography Open Database", "before_relaxation": {"space_group": "Pa-3", "cell": {"a": 5.961}, "sites": [["Ni", "4a", 0, 0, 0], ["Se", "8c", 0.38, 0.38, 0.38]]}}, "measured": ["Measured at an unlisted temperature: a = 5.961 Å (Adachi et al., Journal of the Physical Society of Japan 26, 631, 1969; COD 1537617). The relaxed volume is 5.7% larger. In the measured cell, the relaxed fractional coordinates put every atom within 0.09 Å of its measured place."], "notes_on_the_results": {"notes": ["Relaxed NiSe₂: space group Pa-3, 12 atoms in the primitive cell, 18.67 Å³ per atom, 6.42 g/cm³", "Neighbours: Ni has 6 Se at 2.54 Å [NiSe₆ octahedron, angles 86 to 94°]. Se has 1 Se at 2.36 Å and 3 Ni at 2.54 Å.", "Formation energy: −0.477 eV per atom, from ferromagnetic fcc Ni (space group Fm-3m) and trigonal Se (space group P3_121).", "Magnetism: antiferromagnetic, with no net moment. Spins are opposed in 2/3 of the Ni–Ni pairs at 4.29 Å and in 1/3 at 6.07 Å. The moments within atomic spheres, whose radii are about 0.4 of each atom's shortest bond and so grow with it, are Ni ±1.42, Se ±0.05 μB. r²SCAN searched the magnetic orders from eight collinear starts, and its best with opposed spins was then relaxed in r²SCANh, as were parallel spins. In r²SCANh it lies 72 meV per Ni below them. In r²SCAN itself, the best order with opposed spins lies 122 meV per Ni below parallel spins.", "This order shifts atoms by up to 0.01 Å, which is averaged out in the structure above. Before that averaging, Ni has 6 Se (2 at 2.53, 3 at 2.55 and 1 at 2.56 Å).", "r²SCAN had relaxed the crystal to 18.31 Å³ per atom.", "In our tests HSE06 gave gaps of over 1 eV to several magnetic chalcogenides of V to Ni that may really be metals. So this one's gap may be false too, and its energy and structure are less sure than usual.", "Band gap (r²SCANh): 1.55 eV, indirect. The least direct gap is 1.73 eV. That is in the zone of the magnetic cell, which is twice as large as the crystal's primitive cell and folds its bands. On this structure r²SCAN's gap is 0.43 eV, and its least direct gap is 0.74 eV."], "on_the_method": {"caveats": ["In our tests HSE06 gave gaps of over 1 eV to several magnetic chalcogenides of V to Ni that may really be metals. So this one's gap may be false too, and its energy and structure are less sure than usual."]}}, "run_times": {"this_calculation": ["r²SCAN single point, 7 runs: from 8 s (12 atoms, 128 k-points, light settings) to 70 s (24 atoms, 16 k-points, spin-polarised) on 4 vCPUs (Intel Xeon), summing to 3.4 min.", "r²SCAN single point, 12 runs (spin-polarised): from 11 s (12 atoms, 128 k-points, light settings) to 86 s (24 atoms, 216 k-points) on 16 vCPUs, summing to 6.8 min.", "r²SCAN relaxation, 4 runs (spin-polarised): from 11 s to 68 s (both of those: 12 atoms, 250 k-points, 5 steps) on 16 vCPUs, summing to 2.4 min.", "r²SCANh single point (24 atoms, 16 k-points, spin-polarised): 58 s on 32 vCPUs (AMD EPYC).", "r²SCANh single point, 2 runs (spin-polarised): 25 s (12 atoms, 32 k-points) and 48 s (24 atoms, 18 k-points) on 16 vCPUs (AMD EPYC).", "PBEsol+U single point, 9 runs (spin-polarised): from 11 s to 35 s (both of those: 24 atoms, 8 k-points) on 4 vCPUs (Intel Xeon), summing to 3.4 min.", "PBEsol+U search for the lowest filling of the orbitals, 2 runs (spin-polarised, light settings): 63 s (24 atoms, 8 k-points) and 5.0 min (12 atoms, 3×3×3 k-mesh) on 4 vCPUs (Intel Xeon).", "r²SCANh single point (24 atoms, 16 k-points, spin-polarised): 3.9 min on 32 vCPUs (AMD EPYC).", "r²SCANh single point (12 atoms, 32 k-points, spin-polarised): 1.8 min on 16 vCPUs (AMD EPYC).", "PBEsol+U single point, 4 runs (12 atoms, 3×3×3 k-mesh, spin-polarised): 24 s to 1.9 min each on 4 vCPUs (Intel Xeon), summing to 4.7 min.", "r²SCANh relaxation (24 atoms, 16 k-points, spin-polarised, 5 steps): 2.4 min on 32 vCPUs (AMD EPYC).", "r²SCANh relaxation (12 atoms, 32 k-points, spin-polarised, 5 steps): 87 s on 16 vCPUs (AMD EPYC).", "r²SCAN single point with band energies, 3 runs (24 atoms, 100 k-points, spin-polarised): from 69 s (bands at 25 k-points) to 4.0 min (bands at 86 k-points) on 16 vCPUs, summing to 7.4 min.", "r²SCANh single point with band energies (24 atoms, 18 k-points, bands at 6 k-points, spin-polarised): 2.7 min on 32 vCPUs (Intel Xeon).", "Together these used 12 vCPU-hours."]}}